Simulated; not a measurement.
{"material": "amorphous Ga₀.₇Si₀.₃O₁.₆₅ on InGaAs₂", "family": "amorphous insulators on silicon, germanium and other cubic channels", "design": {"channel": "InGaAs2", "host": "Ga", "guest": "Si", "share": 0.3, "nitrogen": 0}, "what": "one periodic stack of amorphous Ga₀.₇Si₀.₃O₁.₆₅ and InGaAs₂(001), with two interfaces", "formula": "Ga68In24As40O116Si19", "method": "A stack is periodic, with two abrupt interfaces on InGaAs₂(001), and has no native oxide, interlayer, hydrogen or fixed charge. Both of the channel's faces end in Ga and In. The insulator has just enough extra anions to take the electrons of the faces' cut bonds. The channel is an unstrained, ordered cell of eight atoms, and not a random alloy. The insulator was melted and quenched between the faces by the learned potential PET-MAD, with every mass set to 25 u, under restraints that keep the channel whole, its back bonds free of anions, the anions apart and the film unpolarised. Then r²SCAN relaxed it for up to about eight steps at one k-point, with the channel's inner planes held, and lined up the two sides by the potentials at their atoms. The insulator's edges are medians over 6 cells of the glass alone, which PET-MAD quenched and r²SCAN relaxed. They are from PBE0 with 1/ε∞ of exact exchange, in one snapshot of PET-MAD's zero-point and 300 K vibrations. The channel's edges are HSE06's at r²SCAN's lattice, with the valence edge raised as spin–orbit coupling raises r²SCAN's. The code is our DFT code, but for the channel's lattice and spin–orbit shift and the glass's ε∞, which are VASP's.", "check_against_measurements": {"summary": "This method failed its check, against internal photoemission from one group on 12 channels and photoemission from seven groups on silicon. Between channels, a change in the insulator's conduction edge over the channel's valence edge was 0.68 eV off (root mean square), where 0.5 was allowed and predicting no change gives 0.70. A change of insulator was 0.69 eV off for electrons, against 0.64, and 0.87 for holes, against 0.92. Without silica, both were about twice as far off as predicting no change. Against internal photoemission, the conduction edges of insulators other than silica lay 0.5 eV too low on silicon, on average, and 0.5 eV too high on germanium. Barriers for holes were 0.7 eV too high on average, and Al₂O₃'s and HfO₂'s on silicon 0.9 to 2.3 eV too high. Nine of the alloy channels weren't compared, SiGe among them. The channel's gap, which the barrier for electrons subtracts, is unchecked, as are the density, the permittivity and the bonds.", "properties": {}}, "caveats": ["The potential feels no long-range field, and it sets where the ions near the interface end up, and so the interface's dipole. Melting eight pairs again in r²SCAN moved their mean barriers by up to 0.7 eV, and the standard errors leave that out.", "A stack has a gap if r²SCAN gives it over 0.3 eV at its one k-point. The others are averaged in, and the mean is unsound if they are the majority.", "By our own rule, a cell is partly crystallised if its cations' strongest Bragg peak is over half a perfect crystal's. Glassy ones have 0.15 to 0.4 of it, and some lie between.", "The hybrid's gaps of these glasses can miss those of real films by about 2 eV either way. Silica's is 9.9 eV against a measured 8.9 (Afanas'ev and Stesmans, 2000)."], "this_stack": {"electron_barrier_ev": 2.77, "hole_barrier_ev": 2.742, "r2scan_gap_at_one_k_point_ev": 1.455}, "mean_of_all_stacks": {"electron_barrier_ev": 1.882, "hole_barrier_ev": 3.63, "percent_with_a_gap": 100.0}, "partly_crystallised": false, "strongest_bragg_peak_of_the_cations": 0.121, "mean_atom_of_the_channel_faces": {"bonds_to_insulator_anions": 2.438, "bonds_to_insulator_cations": 0.312, "bonds_along_the_face": 0.0, "share_with_under_four_bonds": 0.0}, "largest_force_left_ev_angstrom": 0.161, "quench_ps": 14.1, "structure_from_learned_potential": {"lattice_angstrom": [[11.782, 0.0, 0.0], [0.0, 11.782, 0.0], [0.0, 0.0, 34.592]], "sites_fractional": [["Ga", 0.9555, 0.0075, 0.432], ["In", 0.2601, 0.2304, 0.4241], ["Ga", 0.0033, 0.4703, 0.4265], ["In", 0.2141, 0.712, 0.4215], ["Ga", 0.5362, 0.0373, 0.4242], ["In", 0.7527, 0.2651, 0.4329], ["Ga", 0.47, 0.4864, 0.4208], ["In", 0.7608, 0.7609, 0.4134], ["As", 0.1141, 0.3513, 0.3801], ["As", 0.4006, 0.1265, 0.3795], ["As", 0.0997, 0.8792, 0.3886], ["As", 0.372, 0.6232, 0.3795], ["As", 0.6101, 0.3716, 0.3851], ["As", 0.8688, 0.1324, 0.3832], ["As", 0.6056, 0.8783, 0.3815], ["As", 0.8952, 0.6148, 0.3819], ["Ga", 0.9926, 0.2408, 0.3391], ["In", 0.2465, 0.9933, 0.3432], ["Ga", 0.0016, 0.7525, 0.3405], ["In", 0.2395, 0.4889, 0.3393], ["Ga", 0.5061, 0.2538, 0.3383], ["In", 0.7471, 0.9998, 0.3399], ["Ga", 0.4944, 0.7496, 0.3393], ["In", 0.7468, 0.4972, 0.3413], ["As", 0.1151, 0.125, 0.298], ["As", 0.385, 0.375, 0.298], ["As", 0.1151, 0.625, 0.298], ["As", 0.385, 0.875, 0.298], ["As", 0.6151, 0.125, 0.298], ["As", 0.885, 0.375, 0.298], ["As", 0.6151, 0.625, 0.298], ["As", 0.885, 0.875, 0.298], ["Ga", 0.0, 0.0, 0.2554], ["In", 0.25, 0.25, 0.2554], ["Ga", 0.0, 0.5, 0.2554], ["In", 0.25, 0.75, 0.2554], ["Ga", 0.5, 0.0, 0.2554], ["In", 0.75, 0.25, 0.2554], ["Ga", 0.5, 0.5, 0.2554], ["In", 0.75, 0.75, 0.2554], ["As", 0.1151, 0.375, 0.2129], ["As", 0.385, 0.125, 0.2129], ["As", 0.1151, 0.875, 0.2129], ["As", 0.385, 0.625, 0.2129], ["As", 0.6151, 0.375, 0.2129], ["As", 0.885, 0.125, 0.2129], ["As", 0.6151, 0.875, 0.2129], ["As", 0.885, 0.625, 0.2129], ["Ga", 0.0, 0.25, 0.1703], ["In", 0.25, 0.0, 0.1703], ["Ga", 0.0, 0.75, 0.1703], ["In", 0.25, 0.5, 0.1703], ["Ga", 0.5, 0.25, 0.1703], ["In", 0.75, 0.0, 0.1703], ["Ga", 0.5, 0.75, 0.1703], ["In", 0.75, 0.5, 0.1703], ["As", 0.1151, 0.125, 0.1277], ["As", 0.385, 0.375, 0.1277], ["As", 0.1151, 0.625, 0.1277], ["As", 0.385, 0.875, 0.1277], ["As", 0.6151, 0.125, 0.1277], ["As", 0.885, 0.375, 0.1277], ["As", 0.6151, 0.625, 0.1277], ["As", 0.885, 0.875, 0.1277], ["Ga", 0.9987, 0.9975, 0.0856], ["In", 0.2544, 0.2491, 0.0846], ["Ga", 0.9962, 0.5052, 0.0864], ["In", 0.2486, 0.7508, 0.0838], ["Ga", 0.4938, 0.0116, 0.0863], ["In", 0.7504, 0.2538, 0.0835], ["Ga", 0.504, 0.4994, 0.086], ["In", 0.7499, 0.7568, 0.0834], ["As", 0.1274, 0.3935, 0.0458], ["As", 0.3929, 0.1351, 0.0387], ["As", 0.1195, 0.8853, 0.0413], ["As", 0.3872, 0.6174, 0.045], ["As", 0.6275, 0.396, 0.04], ["As", 0.8792, 0.115, 0.0416], ["As", 0.6129, 0.8999, 0.0444], ["As", 0.8948, 0.6352, 0.0422], ["Ga", 0.0345, 0.2298, 0.0188], ["In", 0.2661, 0.9953, 0.997], ["Ga", 0.0391, 0.7339, 0.9999], ["In", 0.2635, 0.5024, 0.9933], ["Ga", 0.5042, 0.2822, 0.9987], ["In", 0.7091, 0.0369, 0.993], ["Ga", 0.4919, 0.7635, 0.0108], ["In", 0.7507, 0.538, 0.9939], ["O", 0.9681, 0.3185, 0.7784], ["O", 0.8592, 0.1173, 0.6754], ["Ga", 0.037, 0.6598, 0.4939], ["O", 0.1268, 0.9987, 0.8522], ["Ga", 0.2682, 0.7706, 0.9528], ["Si", 0.6174, 0.6826, 0.5665], ["O", 0.0734, 0.4096, 0.8427], ["O", 0.5926, 0.9264, 0.8002], ["Ga", 0.6131, 0.3272, 0.5229], ["O", 0.9808, 0.5791, 0.8845], ["Si", 0.9009, 0.1755, 0.7134], ["O", 0.3009, 0.93, 0.5108], ["O", 0.7833, 0.9108, 0.7335], ["Ga", 0.8934, 0.5357, 0.6458], ["O", 0.4317, 0.7774, 0.7786], ["O", 0.3161, 0.7196, 0.6379], ["O", 0.1703, 0.735, 0.4792], ["Ga", 0.2874, 0.8876, 0.7548], ["Ga", 0.8118, 0.9568, 0.9127], ["Ga", 0.4418, 0.1635, 0.8639], ["Si", 0.9927, 0.8768, 0.6242], ["Ga", 0.3847, 0.6936, 0.5932], ["O", 0.4793, 0.4013, 0.5229], ["O", 0.573, 0.7898, 0.924], ["O", 0.0079, 0.285, 0.9658], ["Ga", 0.9234, 0.6325, 0.929], ["Ga", 0.0814, 0.2809, 0.8136], ["O", 0.0035, 0.8221, 0.7327], ["Ga", 0.0124, 0.9527, 0.7635], ["O", 0.0576, 0.2765, 0.6146], ["O", 0.3753, 0.4607, 0.8795], ["O", 0.2712, 0.482, 0.5114], ["O", 0.7211, 0.2546, 0.8791], ["O", 0.2145, 0.3589, 0.9433], ["Si", 0.4887, 0.1875, 0.6397], ["Si", 0.3538, 0.0414, 0.4926], ["Si", 0.1389, 0.2432, 0.9494], ["Ga", 0.4728, 0.4225, 0.8377], ["Si", 0.4432, 0.0518, 0.711], ["O", 0.4275, 0.2935, 0.6601], ["O", 0.6621, 0.1089, 0.4494], ["Ga", 0.9674, 0.4243, 0.7348], ["Ga", 0.0945, 0.6939, 0.7358], ["Ga", 0.9418, 0.3069, 0.5809], ["O", 0.2157, 0.4101, 0.6767], ["O", 0.804, 0.4597, 0.7393], ["Ga", 0.6995, 0.2248, 0.9301], ["O", 0.5578, 0.0551, 0.8699], ["O", 0.4588, 0.8355, 0.8528], ["Ga", 0.2309, 0.5001, 0.7196], ["Si", 0.9893, 0.018, 0.8456], ["O", 0.1631, 0.658, 0.6895], ["Ga", 0.6345, 0.0546, 0.4996], ["Ga", 0.5618, 0.8908, 0.8856], ["O", 0.7716, 0.086, 0.9392], ["O", 0.581, 0.634, 0.5242], ["Ga", 0.861, 0.4388, 0.5009], ["O", 0.1423, 0.5914, 0.6172], ["O", 0.5153, 0.7617, 0.5818], ["O", 0.0538, 0.5987, 0.5423], ["O", 0.6255, 0.1676, 0.5345], ["O", 0.7174, 0.9114, 0.8723], ["O", 0.3484, 0.5333, 0.5759], ["Ga", 0.7018, 0.3431, 0.755], ["O", 0.6185, 0.4382, 0.8512], ["Ga", 0.675, 0.0211, 0.8361], ["Ga", 0.7412, 0.4748, 0.5849], ["O", 0.932, 0.8609, 0.5816], ["O", 0.1656, 0.9823, 0.7705], ["O", 0.0895, 0.533, 0.7473], ["Si", 0.7283, 0.3594, 0.8482], ["O", 0.9519, 0.093, 0.7475], ["O", 0.9228, 0.5011, 0.9626], ["Ga", 0.3663, 0.3628, 0.9226], ["O", 0.3741, 0.1631, 0.7297], ["O", 0.2821, 0.0874, 0.4567], ["Si", 0.1826, 0.6945, 0.6451], ["Ga", 0.6763, 0.9869, 0.7558], ["O", 0.9003, 0.6557, 0.6136], ["O", 0.437, 0.1659, 0.596], ["O", 0.3767, 0.8389, 0.9848], ["O", 0.9577, 0.36, 0.903], ["Ga", 0.8628, 0.816, 0.7049], ["O", 0.6204, 0.5816, 0.7283], ["O", 0.3195, 0.0702, 0.8644], ["O", 0.8356, 0.6666, 0.7131], ["O", 0.9581, 0.3263, 0.5267], ["O", 0.7624, 0.6435, 0.9375], ["O", 0.8173, 0.5361, 0.5404], ["O", 0.8514, 0.1821, 0.5876], ["O", 0.1077, 0.809, 0.6334], ["Ga", 0.4035, 0.2721, 0.7677], ["Ga", 0.3046, 0.78, 0.5072], ["O", 0.1815, 0.1942, 0.6693], ["Si", 0.4636, 0.8767, 0.8083], ["Si", 0.6816, 0.7525, 0.9494], ["O", 0.4587, 0.0747, 0.6651], ["O", 0.7891, 0.223, 0.7374], ["Ga", 0.3041, 0.2769, 0.6913], ["O", 0.6018, 0.1865, 0.9712], ["Ga", 0.0797, 0.3414, 0.6641], ["Si", 0.5554, 0.6763, 0.4809], ["O", 0.5635, 0.0584, 0.7326], ["O", 0.3459, 0.4008, 0.4434], ["O", 0.8584, 0.8857, 0.4465], ["Ga", 0.2055, 0.0283, 0.8983], ["Si", 0.9665, 0.4518, 0.8674], ["O", 0.1627, 0.3149, 0.4726], ["Ga", 0.4962, 0.5127, 0.7479], ["O", 0.9153, 0.7474, 0.5131], ["O", 0.7388, 0.2977, 0.8054], ["Si", 0.3315, 0.182, 0.5674], ["O", 0.2606, 0.6533, 0.8321], ["O", 0.1606, 0.1669, 0.9889], ["O", 0.7383, 0.951, 0.5201], ["O", 0.6351, 0.5781, 0.5952], ["O", 0.9924, 0.4721, 0.6794], ["Ga", 0.8644, 0.1906, 0.7896], ["O", 0.2134, 0.2088, 0.8051], ["O", 0.8729, 0.4227, 0.6069], ["O", 0.3037, 0.3177, 0.5624], ["O", 0.4466, 0.2684, 0.8205], ["O", 0.9821, 0.7549, 0.9519], ["Ga", 0.335, 0.6529, 0.7859], ["O", 0.7346, 0.757, 0.5603], ["O", 0.4155, 0.3937, 0.9729], ["O", 0.1556, 0.5295, 0.4459], ["O", 0.9709, 0.1529, 0.8304], ["O", 0.939, 0.9912, 0.8877], ["O", 0.9212, 0.3433, 0.4508], ["Ga", 0.0158, 0.2496, 0.4828], ["Ga", 0.3109, 0.6049, 0.8758], ["Si", 0.913, 0.3727, 0.946], ["O", 0.7357, 0.0136, 0.6036], ["O", 0.3722, 0.1388, 0.5249], ["O", 0.0018, 0.1024, 0.4705], ["O", 0.3664, 0.9725, 0.7972], ["Ga", 0.9018, 0.665, 0.5619], ["O", 0.431, 0.737, 0.4787], ["Ga", 0.1357, 0.1352, 0.6234], ["O", 0.7512, 0.0755, 0.7959], ["Si", 0.3629, 0.4296, 0.5447], ["O", 0.0208, 0.0198, 0.6228], ["O", 0.8401, 0.4401, 0.8489], ["Ga", 0.8659, 0.0735, 0.6272], ["O", 0.2733, 0.725, 0.5551], ["O", 0.761, 0.8671, 0.9545], ["O", 0.3675, 0.939, 0.7146], ["O", 0.9492, 0.9361, 0.8113], ["O", 0.7502, 0.5177, 0.6668], ["O", 0.6715, 0.7557, 0.4691], ["O", 0.2265, 0.9277, 0.9389], ["Ga", 0.6906, 0.1832, 0.5861], ["O", 0.6816, 0.3413, 0.5694], ["O", 0.446, 0.5272, 0.7997], ["O", 0.3574, 0.5824, 0.7355], ["O", 0.7237, 0.3582, 0.4859], ["O", 0.2204, 0.1147, 0.581], ["O", 0.6244, 0.6961, 0.9884], ["Si", 0.2332, 0.4362, 0.4692], ["O", 0.4551, 0.2505, 0.9061], ["O", 0.5613, 0.5716, 0.4511], ["O", 0.1808, 0.6705, 0.985], ["O", 0.217, 0.7491, 0.7626], ["Si", 0.7453, 0.5634, 0.7106], ["Ga", 0.7808, 0.9016, 0.5728], ["Ga", 0.7976, 0.8294, 0.4932], ["O", 0.5463, 0.3591, 0.751], ["O", 0.9449, 0.5492, 0.4703], ["Ga", 0.2348, 0.0572, 0.8143], ["O", 0.1433, 0.1634, 0.9129], ["O", 0.9875, 0.2805, 0.705], ["O", 0.489, 0.011, 0.4769], ["O", 0.6228, 0.2014, 0.6321], ["O", 0.3037, 0.3612, 0.7405], ["Ga", 0.1883, 0.5951, 0.568], ["O", 0.7847, 0.3365, 0.9557], ["O", 0.895, 0.8731, 0.6568], ["O", 0.3162, 0.653, 0.924]]}, "structure_after_r2scan": {"lattice_angstrom": [[11.782, 0.0, 0.0], [0.0, 11.782, 0.0], [0.0, 0.0, 34.592]], "sites_fractional": [["Ga", 0.9568, 0.9975, 0.4325], ["In", 0.2596, 0.2241, 0.4251], ["Ga", 0.0027, 0.4627, 0.4283], ["In", 0.2141, 0.7032, 0.424], ["Ga", 0.5354, 0.0309, 0.4257], ["In", 0.7507, 0.2565, 0.4347], ["Ga", 0.4683, 0.4803, 0.4213], ["In", 0.7568, 0.7542, 0.4144], ["As", 0.113, 0.3464, 0.381], ["As", 0.4022, 0.1237, 0.3803], ["As", 0.1011, 0.8723, 0.3897], ["As", 0.3715, 0.6199, 0.3804], ["As", 0.61, 0.3661, 0.3861], ["As", 0.8694, 0.1276, 0.3842], ["As", 0.6039, 0.874, 0.382], ["As", 0.8955, 0.6115, 0.3835], ["Ga", 0.9899, 0.2385, 0.3394], ["In", 0.2458, 0.9919, 0.3442], ["Ga", 0.9997, 0.7503, 0.3412], ["In", 0.238, 0.487, 0.3401], ["Ga", 0.5053, 0.2523, 0.3386], ["In", 0.7457, 0.9979, 0.3405], ["Ga", 0.4925, 0.7466, 0.3395], ["In", 0.7456, 0.4954, 0.3424], ["As", 0.1151, 0.125, 0.298], ["As", 0.385, 0.375, 0.298], ["As", 0.1151, 0.625, 0.298], ["As", 0.385, 0.875, 0.298], ["As", 0.6151, 0.125, 0.298], ["As", 0.885, 0.375, 0.298], ["As", 0.6151, 0.625, 0.298], ["As", 0.885, 0.875, 0.298], ["Ga", 0.0, 0.0, 0.2554], ["In", 0.25, 0.25, 0.2554], ["Ga", 0.0, 0.5, 0.2554], ["In", 0.25, 0.75, 0.2554], ["Ga", 0.5, 0.0, 0.2554], ["In", 0.75, 0.25, 0.2554], ["Ga", 0.5, 0.5, 0.2554], ["In", 0.75, 0.75, 0.2554], ["As", 0.1151, 0.375, 0.2129], ["As", 0.385, 0.125, 0.2129], ["As", 0.1151, 0.875, 0.2129], ["As", 0.385, 0.625, 0.2129], ["As", 0.6151, 0.375, 0.2129], ["As", 0.885, 0.125, 0.2129], ["As", 0.6151, 0.875, 0.2129], ["As", 0.885, 0.625, 0.2129], ["Ga", 0.0, 0.25, 0.1703], ["In", 0.25, 0.0, 0.1703], ["Ga", 0.0, 0.75, 0.1703], ["In", 0.25, 0.5, 0.1703], ["Ga", 0.5, 0.25, 0.1703], ["In", 0.75, 0.0, 0.1703], ["Ga", 0.5, 0.75, 0.1703], ["In", 0.75, 0.5, 0.1703], ["As", 0.1151, 0.125, 0.1277], ["As", 0.385, 0.375, 0.1277], ["As", 0.1151, 0.625, 0.1277], ["As", 0.385, 0.875, 0.1277], ["As", 0.6151, 0.125, 0.1277], ["As", 0.885, 0.375, 0.1277], ["As", 0.6151, 0.625, 0.1277], ["As", 0.885, 0.875, 0.1277], ["Ga", 0.9992, 0.9964, 0.0858], ["In", 0.2553, 0.2486, 0.0844], ["Ga", 0.999, 0.5024, 0.0859], ["In", 0.2482, 0.7497, 0.0837], ["Ga", 0.4943, 0.0098, 0.0861], ["In", 0.7513, 0.2521, 0.0837], ["Ga", 0.5048, 0.4974, 0.0858], ["In", 0.7521, 0.7529, 0.0837], ["As", 0.129, 0.3915, 0.0446], ["As", 0.3915, 0.1302, 0.0386], ["As", 0.1157, 0.8806, 0.0411], ["As", 0.3833, 0.6117, 0.0452], ["As", 0.6263, 0.3905, 0.0403], ["As", 0.8775, 0.1107, 0.0425], ["As", 0.6123, 0.8924, 0.0455], ["As", 0.8928, 0.6292, 0.0421], ["Ga", 0.0348, 0.224, 0.0206], ["In", 0.2661, 0.9862, 0.9976], ["Ga", 0.034, 0.7282, 0.9993], ["In", 0.265, 0.4998, 0.9906], ["Ga", 0.5026, 0.275, 0.9989], ["In", 0.7057, 0.0305, 0.9954], ["Ga", 0.4923, 0.7548, 0.0117], ["In", 0.7506, 0.5273, 0.9944], ["O", 0.9634, 0.3009, 0.7781], ["O", 0.8501, 0.0911, 0.6777], ["Ga", 0.0334, 0.6521, 0.4958], ["O", 0.1158, 0.9773, 0.8545], ["Ga", 0.2675, 0.7587, 0.9542], ["Si", 0.6122, 0.6692, 0.5678], ["O", 0.0704, 0.3885, 0.8429], ["O", 0.5844, 0.9083, 0.8026], ["Ga", 0.6105, 0.3142, 0.5254], ["O", 0.9796, 0.5622, 0.8844], ["Si", 0.8929, 0.156, 0.7143], ["O", 0.2993, 0.9202, 0.5115], ["O", 0.7941, 0.8947, 0.7404], ["Ga", 0.8919, 0.5189, 0.6465], ["O", 0.4381, 0.746, 0.7808], ["O", 0.3101, 0.7041, 0.6396], ["O", 0.1662, 0.7278, 0.4812], ["Ga", 0.2697, 0.8675, 0.7551], ["Ga", 0.8057, 0.9435, 0.9147], ["Ga", 0.4294, 0.1429, 0.8668], ["Si", 0.986, 0.8582, 0.6264], ["Ga", 0.3815, 0.6778, 0.5954], ["O", 0.4756, 0.3872, 0.5246], ["O", 0.5687, 0.7757, 0.9262], ["O", 0.0061, 0.2736, 0.9675], ["Ga", 0.9223, 0.6191, 0.9284], ["Ga", 0.0726, 0.261, 0.8133], ["O", 0.9982, 0.7998, 0.7344], ["Ga", 0.9902, 0.9308, 0.765], ["O", 0.0519, 0.2561, 0.6162], ["O", 0.3758, 0.4412, 0.8809], ["O", 0.2685, 0.471, 0.5131], ["O", 0.7212, 0.2337, 0.8804], ["O", 0.2103, 0.3466, 0.9441], ["Si", 0.4819, 0.1707, 0.643], ["Si", 0.3521, 0.0326, 0.494], ["Si", 0.1361, 0.2306, 0.9508], ["Ga", 0.4682, 0.3992, 0.8367], ["Si", 0.4315, 0.0273, 0.713], ["O", 0.4242, 0.2755, 0.6654], ["O", 0.6613, 0.1006, 0.4511], ["Ga", 0.9597, 0.4063, 0.7345], ["Ga", 0.0896, 0.6727, 0.7376], ["Ga", 0.9383, 0.2909, 0.5819], ["O", 0.2116, 0.3897, 0.6777], ["O", 0.7994, 0.4429, 0.7394], ["Ga", 0.7033, 0.2118, 0.9318], ["O", 0.5476, 0.0381, 0.8718], ["O", 0.4529, 0.8149, 0.8549], ["Ga", 0.2208, 0.4797, 0.7205], ["Si", 0.9794, 0.002, 0.8472], ["O", 0.1583, 0.6383, 0.6912], ["Ga", 0.6326, 0.0443, 0.5012], ["Ga", 0.5557, 0.8738, 0.8868], ["O", 0.7719, 0.0733, 0.942], ["O", 0.577, 0.6243, 0.5249], ["Ga", 0.8589, 0.4276, 0.5024], ["O", 0.1382, 0.5739, 0.6185], ["O", 0.5106, 0.7479, 0.5836], ["O", 0.0497, 0.5915, 0.5441], ["O", 0.6221, 0.1546, 0.5369], ["O", 0.7107, 0.8992, 0.8745], ["O", 0.3458, 0.5197, 0.5777], ["Ga", 0.6964, 0.3279, 0.7555], ["O", 0.6117, 0.4114, 0.8535], ["Ga", 0.6652, 0.0064, 0.8378], ["Ga", 0.7381, 0.4616, 0.5869], ["O", 0.9263, 0.843, 0.5835], ["O", 0.1483, 0.9578, 0.7731], ["O", 0.081, 0.5139, 0.7488], ["Si", 0.7254, 0.339, 0.8494], ["O", 0.9454, 0.0774, 0.7495], ["O", 0.9245, 0.4906, 0.9633], ["Ga", 0.3616, 0.3463, 0.9238], ["O", 0.3632, 0.1366, 0.7339], ["O", 0.2821, 0.0816, 0.4582], ["Si", 0.1773, 0.6766, 0.6467], ["Ga", 0.6718, 0.9638, 0.758], ["O", 0.8954, 0.6403, 0.615], ["O", 0.4298, 0.155, 0.5992], ["O", 0.3772, 0.8297, 0.985], ["O", 0.9598, 0.3453, 0.9043], ["Ga", 0.8567, 0.7973, 0.7067], ["O", 0.6125, 0.5625, 0.7274], ["O", 0.3094, 0.0458, 0.8648], ["O", 0.8251, 0.65, 0.714], ["O", 0.9551, 0.3128, 0.528], ["O", 0.7608, 0.6308, 0.9382], ["O", 0.8137, 0.5231, 0.542], ["O", 0.8448, 0.169, 0.5901], ["O", 0.1009, 0.7906, 0.6359], ["Ga", 0.3399, 0.232, 0.777], ["Ga", 0.3012, 0.7701, 0.5093], ["O", 0.176, 0.1725, 0.6712], ["Si", 0.4581, 0.8492, 0.8095], ["Si", 0.6794, 0.7394, 0.9507], ["O", 0.4464, 0.0574, 0.6675], ["O", 0.7821, 0.2051, 0.7383], ["Ga", 0.2968, 0.2547, 0.6942], ["O", 0.6025, 0.1792, 0.9726], ["Ga", 0.0751, 0.3214, 0.6652], ["Si", 0.5521, 0.6681, 0.4818], ["O", 0.555, 0.0179, 0.732], ["O", 0.3453, 0.3932, 0.4446], ["O", 0.8556, 0.8787, 0.447], ["Ga", 0.1961, 0.0112, 0.8999], ["Si", 0.9645, 0.4344, 0.8678], ["O", 0.1591, 0.3089, 0.4731], ["Ga", 0.4925, 0.4885, 0.7489], ["O", 0.9096, 0.7372, 0.514], ["O", 0.7385, 0.2812, 0.8065], ["Si", 0.3267, 0.1696, 0.5694], ["O", 0.2632, 0.6366, 0.8352], ["O", 0.1593, 0.1576, 0.9909], ["O", 0.7356, 0.9401, 0.5218], ["O", 0.6297, 0.5637, 0.5959], ["O", 0.9893, 0.454, 0.6805], ["Ga", 0.8562, 0.1728, 0.7898], ["O", 0.207, 0.1805, 0.8047], ["O", 0.8715, 0.4075, 0.6075], ["O", 0.2984, 0.3052, 0.5639], ["O", 0.4266, 0.2464, 0.8237], ["O", 0.9802, 0.7432, 0.9506], ["Ga", 0.3334, 0.63, 0.7875], ["O", 0.7298, 0.743, 0.5624], ["O", 0.4149, 0.3865, 0.9728], ["O", 0.1571, 0.5231, 0.4468], ["O", 0.968, 0.1364, 0.8306], ["O", 0.931, 0.9834, 0.8898], ["O", 0.9188, 0.3346, 0.452], ["Ga", 0.014, 0.2404, 0.4835], ["Ga", 0.314, 0.5861, 0.8785], ["Si", 0.9139, 0.362, 0.9469], ["O", 0.7306, 0.9977, 0.6054], ["O", 0.3705, 0.1271, 0.5272], ["O", 0.999, 0.0936, 0.4712], ["O", 0.3533, 0.9385, 0.7981], ["Ga", 0.8965, 0.6537, 0.5633], ["O", 0.4262, 0.7263, 0.4798], ["Ga", 0.1309, 0.1158, 0.6248], ["O", 0.7411, 0.0597, 0.7974], ["Si", 0.3593, 0.4167, 0.5463], ["O", 0.0147, 0.0014, 0.6248], ["O", 0.8358, 0.4218, 0.8514], ["Ga", 0.8608, 0.0581, 0.6285], ["O", 0.2707, 0.7126, 0.5569], ["O", 0.7574, 0.8539, 0.9563], ["O", 0.3512, 0.9164, 0.7153], ["O", 0.9349, 0.9188, 0.8142], ["O", 0.7477, 0.4985, 0.6667], ["O", 0.6668, 0.7496, 0.4702], ["O", 0.2209, 0.9123, 0.9404], ["Ga", 0.6837, 0.1704, 0.589], ["O", 0.6737, 0.3284, 0.5729], ["O", 0.443, 0.5086, 0.8013], ["O", 0.3499, 0.5541, 0.7373], ["O", 0.721, 0.3458, 0.4883], ["O", 0.2158, 0.1004, 0.5823], ["O", 0.6249, 0.6836, 0.9903], ["Si", 0.2323, 0.4286, 0.4703], ["O", 0.4323, 0.2184, 0.9117], ["O", 0.5607, 0.5648, 0.4515], ["O", 0.1776, 0.6666, 0.9874], ["O", 0.2129, 0.7253, 0.765], ["Si", 0.7376, 0.5448, 0.7103], ["Ga", 0.7756, 0.8871, 0.5742], ["Ga", 0.7954, 0.8217, 0.4936], ["O", 0.5459, 0.3429, 0.754], ["O", 0.9456, 0.5379, 0.4725], ["Ga", 0.2243, 0.0226, 0.8164], ["O", 0.1397, 0.1481, 0.9149], ["O", 0.9782, 0.2606, 0.7047], ["O", 0.4873, 0.003, 0.4781], ["O", 0.6162, 0.1826, 0.6355], ["O", 0.2761, 0.3334, 0.7441], ["Ga", 0.1847, 0.5836, 0.5693], ["O", 0.7848, 0.3278, 0.9565], ["O", 0.8885, 0.854, 0.6589], ["O", 0.3092, 0.6296, 0.928]]}, "definitions": "The barrier for holes is the channel's valence edge less the insulator's, and that for electrons is the insulator's conduction edge less the channel's. By our own rule, the glass's valence edge passes over one filled level for every 20 anions, which in oxides usually puts it 0.2 to 0.7 eV under the highest, and with nitrogen can put it further. Its conduction edge passes over up to as many empty levels that are spread over fewer than ten atoms.", "run_times": ["r²SCAN and HSE06 on the channel's crystal in our DFT code (8 atoms): 279 s on 16 vCPUs (AMD EPYC).", "melt, quench and vibrations of the glass with PET-MAD, 6 runs (122 atoms): 1,129 to 1,487 s each on 4 vCPUs (Intel Xeon).", "r²SCAN relaxation of the glass in our DFT code, 6 runs (122 atoms): 143 to 1,063 s each on 16 vCPUs (AMD EPYC, Intel Xeon).", "levels of the glass in our DFT code, once with HSE06 and twice with dielectric-dependent PBE0, 6 runs (122 atoms): 358 to 1,308 s each on 16 vCPUs (AMD EPYC, Intel Xeon).", "melt and quench of the insulator on the channel with PET-MAD, 10 runs (267 atoms): 806 to 2,492 s each on 16 vCPUs (AMD EPYC, Intel Xeon).", "r²SCAN relaxation of the stack in our DFT code, 10 runs (267 atoms): 362 to 891 s each on 16 vCPUs (AMD EPYC, Intel Xeon)."]}